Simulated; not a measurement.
{"formula": "RhAl4", "space_group": "C2/c", "property": "plasma frequency and Fermi velocity", "method": {"name": "r²SCAN", "program": "The DFT code and BoltzTraP2 26.3.1", "known_error": "In our tests on 28 metals, its plasma frequencies missed the measured ones by 13% in the median and were mostly too high, most of all in the magnets Fe and FeSn, at 1.7 and 2.6 times the measured."}, "notes": ["BoltzTraP2 interpolated the bands from 2431 irreducible k-points. The sums over the Fermi surface are at 300 K, without spin–orbit coupling. The plasma frequency is Drude's, unscreened. All electrons are taken to have one mean free path λ, which isn't calculated. Correlations that make electrons heavier are left out."], "structure": {"cell": {"a": 12.453, "b": 11.983, "c": 8.808, "beta": 133.32}, "sites": [["Rh", "4e", 0, 0.2303, 0.25], ["Rh", "8f", 0.2055, 0.4232, 0.1103], ["Al", "4c", 0.25, 0.25, 0], ["Al", "4e", 0, 0.6256, 0.25], ["Al", "8f", 0.0233, 0.1836, 0.5936], ["Al", "8f", 0.034, 0.4031, 0.4497], ["Al", "8f", 0.0886, 0.0516, 0.218], ["Al", "8f", 0.231, 0.0362, 0.0999], ["Al", "8f", 0.2368, 0.2777, 0.3419]], "relaxed_in": "r²SCAN", "starting_structure": "a calculated one from the Alexandria database"}, "values": {"plasma_frequency_eV": 2.62, "rms_fermi_velocity_1e5_m_per_s": 4.25, "resistivity_times_mean_free_path_1e-16_ohm_m2": 33.4, "lowest_plasma_frequency_eV": 2.48, "highest_plasma_frequency_eV": 2.86, "resistivity_times_mean_free_path_along_best_axis_1e-16_ohm_m2": 29.3, "resistivity_times_mean_free_path_along_worst_axis_1e-16_ohm_m2": 35.9}, "ground_state": {"method": "r²SCAN", "program": "dft", "energy_above_hull_meV_per_atom": 68, "magnetic_order": "none"}, "notes_on_the_results": {"notes": ["The plasma frequency is 2.86 eV at 11° from a, 2.52 at 11° from the normal to the ab plane and 2.48 along b, with a root mean square of 2.62. On their own k-mesh, these sums have 0.23 states per eV and atom at the Fermi level.", "The resistivity times λ is 29.3 × 10⁻¹⁶ Ω m² at 6° from a, 35.8 along b and 35.9 at 6° from the normal to the ab plane, with a harmonic mean of 33.4."]}, "run_times": {"this_property": ["r²SCAN single point with band energies, 12 runs (30 atoms, 5×5×5 k-mesh): from 31 s (bands at 140 k-points) to 1.9 min (bands at 810 k-points) on 16 vCPUs (Intel Xeon), summing to 14 min.", "BoltzTraP2, band interpolation and Boltzmann transport, 5 runs (30 atoms, 7 bands): from 2 s (55 irreducible k-points) to 33 s (2,431 irreducible k-points) on 4 vCPUs (AMD EPYC), summing to 50 s.", "Together these used 3.9 vCPU-hours."]}}